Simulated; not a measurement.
{"material": "amorphous Mg₂Sc₂O₅ on monolayer WS₂", "family": "amorphous insulators on monolayer channels", "design": {"channel": "WS2", "host": "Mg", "guest": "Sc", "share": 0.5, "nitrogen": 0}, "what": "one periodic stack of amorphous Mg₂Sc₂O₅ and monolayer WS₂, with two interfaces", "formula": "Mg28Sc28W12H8O74S24", "method": "A stack is periodic, with one perfect trigonal prismatic sheet of 12 formula units between the two faces of a film of the insulator. The film was melted and quenched alone by the learned potential PET-MAD, with every mass set to 25 u, and four hydrogens on each face, which extra anions balance (two H₂O in an oxide). Restraints kept it within 21 Å, the anions apart, and each hydrogen on an anion near its face. That potential, with D3's dispersion, laid the sheet on the film and set the stack's height. Then r²SCAN+rVV10 relaxed its atoms for up to about eight steps at Γ, and r²SCAN at one other k-point lined up the sheet and the film's middle by the potentials at their atoms. The insulator's edges are medians over 6 cells of the glass alone, which PET-MAD quenched and r²SCAN relaxed. They are from PBE0 with 1/ε∞ of exact exchange, in one snapshot of PET-MAD's zero-point and 300 K vibrations. The sheet is cut from the 2H crystal, as r²SCAN+rVV10 relaxes that. Its edges are the free sheet's in HSE06, each moved as spin–orbit coupling moves r²SCAN's. The code is our DFT code, but for the crystal, the spin–orbit shifts and the glass's ε∞, which are VASP's.", "check_against_measurements": {"summary": "This method failed its check, against 20 barriers for holes by photoemission on MoS₂ and WS₂ of one or more layers. A change of insulator was 1.31 eV off (root mean square), where 0.5 was allowed and predicting no change gives 1.28. The values were 1.0 eV off, and the worst, one each of TiO₂ and ZnO, 2.5 eV. Three changes of channel on silica were 0.95 eV off, against 0.57. Six conduction edges by internal photoemission were from 0.4 eV too low to 1.4 eV too high. These figures are from before hydrogen was tethered to the anions in the melt. The channel's gap, which the barrier for electrons subtracts, is unchecked, as are the density, the permittivity and the bonds.", "properties": {}}, "caveats": ["The barriers rest on the dipoles of the film's faces, which the potential and the assumed amount of hydrogen set, and the standard errors leave that out. The potential feels no long-range field, and nothing keeps a film unpolarised. So a stack's barriers are for the film's middle, between faces whose own can differ by 2 eV. An insulator that is grown on a sheet may meet it quite differently, and its screening of the sheet's gap isn't included.", "A stack has a gap if r²SCAN gives it over 0.3 eV at its one k-point. The others are averaged in, and the mean is unsound if they are the majority.", "By our own rule, a cell is partly crystallised if its cations' strongest Bragg peak is over half a perfect crystal's. Glassy ones have 0.15 to 0.4 of it, and some lie between.", "The hybrid's gaps of these glasses can miss those of real films by about 2 eV either way. Silica's is 9.9 eV against a measured 8.9 (Afanas'ev and Stesmans, 2000).", "The quick quench leaves defects in some films, such as molecules of water, or silicon with under four anions."], "this_stack": {"electron_barrier_ev": 2.709, "hole_barrier_ev": 0.976, "r2scan_gap_at_one_k_point_ev": 2.078}, "mean_of_all_stacks": {"electron_barrier_ev": 2.546, "hole_barrier_ev": 1.136, "percent_with_a_gap": 100.0}, "partly_crystallised": false, "strongest_bragg_peak_of_the_cations": 0.361, "closest_pair_across_without_hydrogen": {"atoms": "S–O", "angstrom": 2.98}, "hydrogens_on_no_anion": 0, "oxygens_with_two_or_more_hydrogens": 0, "quench_ps": 14.4, "structure_from_learned_potential": {"lattice_angstrom": [[10.97, 0.0, 0.0], [-5.485, 9.5, 0.0], [0.0, 0.0, 24.984]], "sites_fractional": [["W", 0.1766, 0.692, 0.0637], ["S", 0.8439, 0.3594, 0.0017], ["S", 0.8417, 0.3587, 0.1267], ["W", 0.3433, 0.0268, 0.063], ["S", 0.0106, 0.692, 0.0023], ["S", 0.0109, 0.6925, 0.1269], ["W", 0.1766, 0.1924, 0.0642], ["S", 0.8442, 0.8603, 0.0022], ["S", 0.8437, 0.859, 0.1268], ["W", 0.344, 0.5254, 0.064], ["S", 0.0096, 0.1922, 0.0019], ["S", 0.0105, 0.1929, 0.1271], ["W", 0.5101, 0.8588, 0.0637], ["S", 0.176, 0.5246, 0.0018], ["S", 0.1768, 0.5258, 0.1259], ["W", 0.5106, 0.3614, 0.0627], ["S", 0.1757, 0.0254, 0.0013], ["S", 0.1786, 0.0261, 0.1266], ["W", 0.6769, 0.6928, 0.0639], ["S", 0.3423, 0.359, 0.0011], ["S", 0.345, 0.3593, 0.1263], ["W", 0.8437, 0.0263, 0.0646], ["S", 0.51, 0.6923, 0.0015], ["S", 0.5102, 0.693, 0.1267], ["W", 0.6765, 0.1928, 0.0636], ["S", 0.3434, 0.8587, 0.001], ["S", 0.3426, 0.86, 0.1248], ["W", 0.8433, 0.526, 0.0643], ["S", 0.5107, 0.1932, 0.0006], ["S", 0.5101, 0.196, 0.1242], ["W", 0.0108, 0.8594, 0.0646], ["S", 0.6787, 0.5276, 0.0008], ["S", 0.6762, 0.5265, 0.1259], ["W", 0.0092, 0.3579, 0.0643], ["S", 0.6773, 0.0257, 0.0017], ["S", 0.675, 0.0262, 0.1264], ["O", 0.6888, 0.2139, 0.301], ["O", 0.3967, 0.6206, 0.5366], ["Sc", 0.8712, 0.0047, 0.6682], ["Mg", 0.1151, 0.9461, 0.4221], ["Sc", 0.1963, 0.2073, 0.4915], ["Mg", 0.9752, 0.6871, 0.3401], ["Sc", 0.7351, 0.4019, 0.782], ["Sc", 0.3574, 0.7491, 0.4924], ["O", 0.9772, 0.74, 0.4158], ["O", 0.5061, 0.849, 0.43], ["O", 0.3004, 0.0665, 0.5143], ["Mg", 0.0557, 0.6259, 0.446], ["Mg", 0.8387, 0.6982, 0.7334], ["O", 0.6934, 0.9635, 0.6263], ["Mg", 0.6796, 0.0395, 0.3232], ["O", 0.0187, 0.4386, 0.2455], ["Mg", 0.898, 0.0077, 0.5415], ["O", 0.7654, 0.2356, 0.6271], ["Sc", 0.5465, 0.4234, 0.407], ["Sc", 0.5572, 0.7083, 0.3881], ["O", 0.7665, 0.0301, 0.7346], ["O", 0.0284, 0.203, 0.6703], ["O", 0.3962, 0.7214, 0.6377], ["O", 0.2334, 0.7655, 0.8303], ["O", 0.8864, 0.088, 0.3004], ["Sc", 0.6983, 0.5496, 0.2971], ["O", 0.0574, 0.2245, 0.5519], ["Sc", 0.4197, 0.1915, 0.5796], ["O", 0.9295, 0.4528, 0.4907], ["Mg", 0.7215, 0.3939, 0.5015], ["Sc", 0.8112, 0.7005, 0.5967], ["Sc", 0.568, 0.7772, 0.5854], ["O", 0.7624, 0.7913, 0.7993], ["O", 0.1662, 0.7295, 0.3218], ["O", 0.2828, 0.419, 0.6514], ["Sc", 0.1264, 0.9103, 0.5471], ["O", 0.006, 0.4102, 0.3612], ["O", 0.1735, 0.7448, 0.512], ["Mg", 0.3016, 0.8655, 0.759], ["O", 0.1819, 0.6938, 0.7215], ["O", 0.4842, 0.8977, 0.5464], ["O", 0.6606, 0.5301, 0.4816], ["Mg", 0.8238, 0.3848, 0.2621], ["O", 0.9148, 0.6292, 0.7927], ["O", 0.3032, 0.9535, 0.414], ["O", 0.4384, 0.5263, 0.4339], ["Mg", 0.2524, 0.4725, 0.4064], ["O", 0.6205, 0.2248, 0.7269], ["O", 0.3664, 0.6359, 0.3419], ["Sc", 0.8125, 0.7361, 0.4688], ["O", 0.9511, 0.9155, 0.718], ["O", 0.6767, 0.5024, 0.7202], ["O", 0.1913, 0.4744, 0.7614], ["O", 0.0892, 0.5172, 0.6035], ["Mg", 0.1874, 0.3024, 0.7289], ["O", 0.0636, 0.0503, 0.3682], ["O", 0.8281, 0.494, 0.3274], ["O", 0.3532, 0.3262, 0.5449], ["O", 0.2298, 0.6347, 0.4283], ["O", 0.3759, 0.3251, 0.7355], ["Mg", 0.4221, 0.1875, 0.7047], ["Mg", 0.7717, 0.6485, 0.8448], ["Sc", 0.5234, 0.2247, 0.2731], ["O", 0.2629, 0.0006, 0.7231], ["Sc", 0.9991, 0.5907, 0.5528], ["O", 0.2232, 0.0854, 0.6156], ["Sc", 0.3346, 0.8085, 0.3785], ["Mg", 0.482, 0.5123, 0.5116], ["O", 0.6285, 0.4588, 0.8312], ["O", 0.7299, 0.8031, 0.531], ["Sc", 0.7229, 0.3931, 0.6587], ["O", 0.515, 0.3255, 0.6412], ["Mg", 0.0399, 0.5361, 0.7669], ["Mg", 0.0621, 0.7707, 0.8418], ["O", 0.6618, 0.4052, 0.2383], ["O", 0.1051, 0.2957, 0.4444], ["O", 0.4898, 0.3474, 0.3279], ["O", 0.9257, 0.4403, 0.6954], ["O", 0.1217, 0.9569, 0.8142], ["O", 0.5772, 0.2084, 0.5285], ["O", 0.3076, 0.7048, 0.2384], ["O", 0.4811, 0.0574, 0.6309], ["O", 0.7665, 0.8549, 0.4168], ["Sc", 0.6461, 0.0918, 0.5686], ["O", 0.0419, 0.1789, 0.7845], ["O", 0.9239, 0.7552, 0.8927], ["Sc", 0.0013, 0.2193, 0.3708], ["Sc", 0.442, 0.1255, 0.4547], ["Mg", 0.354, 0.8627, 0.6115], ["O", 0.4576, 0.0469, 0.2205], ["O", 0.4564, 0.9213, 0.3142], ["Sc", 0.1574, 0.5247, 0.3091], ["O", 0.9347, 0.73, 0.5309], ["Mg", 0.4717, 0.7613, 0.2829], ["Mg", 0.7824, 0.3161, 0.3724], ["O", 0.7886, 0.1011, 0.5123], ["Mg", 0.6239, 0.824, 0.7594], ["Mg", 0.7091, 0.9881, 0.4471], ["O", 0.1555, 0.8077, 0.6129], ["O", 0.6113, 0.6332, 0.6187], ["Mg", 0.5157, 0.4783, 0.7778], ["Mg", 0.2795, 0.5471, 0.5999], ["Sc", 0.486, 0.4843, 0.673], ["Sc", 0.9581, 0.9792, 0.7928], ["O", 0.1988, 0.3438, 0.3354], ["Sc", 0.272, 0.2059, 0.3434], ["O", 0.3024, 0.0803, 0.2915], ["O", 0.502, 0.625, 0.7361], ["Mg", 0.0585, 0.6348, 0.6627], ["Sc", 0.8553, 0.8936, 0.3385], ["Mg", 0.9641, 0.286, 0.4972], ["O", 0.7895, 0.1345, 0.3915], ["O", 0.6323, 0.2974, 0.4252], ["O", 0.0406, 0.9945, 0.4899], ["Mg", 0.1841, 0.2418, 0.6102], ["Sc", 0.2993, 0.9042, 0.2696], ["O", 0.9443, 0.9262, 0.6076], ["Sc", 0.1067, 0.9216, 0.6674], ["O", 0.7987, 0.4959, 0.5861], ["O", 0.6514, 0.8378, 0.3174], ["O", 0.3414, 0.2295, 0.4245], ["O", 0.4808, 0.8794, 0.7396], ["O", 0.883, 0.3632, 0.8032], ["O", 0.8735, 0.7548, 0.296], ["O", 0.9211, 0.7003, 0.6637], ["Mg", 0.8914, 0.214, 0.77], ["Sc", 0.9667, 0.3339, 0.6408], ["Mg", 0.3464, 0.6618, 0.7145], ["Sc", 0.6072, 0.0498, 0.6923], ["O", 0.6595, 0.6063, 0.3689], ["H", 0.2937, 0.6756, 0.2015], ["H", 0.5266, 0.0329, 0.2021], ["H", 0.0549, 0.4621, 0.2095], ["H", 0.9302, 0.1124, 0.2658], ["H", 0.205, 0.4566, 0.798], ["H", 0.2939, 0.7751, 0.8596], ["H", 0.1842, 0.9946, 0.7823], ["H", 0.927, 0.7982, 0.9263]]}, "structure_after_r2scan": {"lattice_angstrom": [[10.97, 0.0, 0.0], [-5.485, 9.5, 0.0], [0.0, 0.0, 24.984]], "sites_fractional": [["W", 0.2316, 0.727, 0.0553], ["S", 0.898, 0.3946, 0.9925], ["S", 0.897, 0.3937, 0.1181], ["W", 0.3986, 0.0613, 0.055], ["S", 0.0659, 0.7276, 0.9932], ["S", 0.0656, 0.7272, 0.1188], ["W", 0.2314, 0.2272, 0.0558], ["S", 0.8986, 0.8959, 0.9943], ["S", 0.8985, 0.8942, 0.1189], ["W", 0.3986, 0.5603, 0.0555], ["S", 0.0646, 0.227, 0.9929], ["S", 0.0652, 0.2281, 0.1189], ["W", 0.5653, 0.8938, 0.055], ["S", 0.2314, 0.5599, 0.9925], ["S", 0.2311, 0.5596, 0.1178], ["W", 0.5653, 0.3944, 0.0557], ["S", 0.231, 0.0607, 0.9927], ["S", 0.233, 0.0611, 0.1186], ["W", 0.7315, 0.7268, 0.0559], ["S", 0.3981, 0.3935, 0.9928], ["S", 0.3986, 0.394, 0.1186], ["W", 0.8984, 0.062, 0.0563], ["S", 0.5654, 0.7266, 0.9926], ["S", 0.5647, 0.7274, 0.1184], ["W", 0.7308, 0.2275, 0.0551], ["S", 0.3983, 0.8938, 0.9921], ["S", 0.3986, 0.894, 0.1169], ["W", 0.898, 0.5612, 0.0556], ["S", 0.565, 0.2283, 0.9921], ["S", 0.5648, 0.2279, 0.1179], ["W", 0.0659, 0.8943, 0.0561], ["S", 0.7311, 0.5604, 0.9929], ["S", 0.7316, 0.5606, 0.1188], ["W", 0.0641, 0.3934, 0.0554], ["S", 0.7324, 0.0612, 0.9926], ["S", 0.7301, 0.0609, 0.1185], ["O", 0.6771, 0.2092, 0.3028], ["O", 0.3801, 0.6096, 0.5388], ["Sc", 0.8526, 0.9907, 0.6708], ["Mg", 0.1019, 0.938, 0.4232], ["Sc", 0.1828, 0.1961, 0.4942], ["Mg", 0.9652, 0.6815, 0.3416], ["Sc", 0.7209, 0.3908, 0.7834], ["Sc", 0.3442, 0.7396, 0.4942], ["O", 0.9656, 0.7326, 0.4176], ["O", 0.4926, 0.8422, 0.4319], ["O", 0.2855, 0.0567, 0.5155], ["Mg", 0.0414, 0.6157, 0.4482], ["Mg", 0.8235, 0.6822, 0.7325], ["O", 0.6745, 0.951, 0.63], ["Mg", 0.669, 0.0355, 0.3254], ["O", 0.0105, 0.4419, 0.2474], ["Mg", 0.8851, 0.996, 0.5436], ["O", 0.7511, 0.224, 0.6307], ["Sc", 0.5351, 0.4182, 0.4099], ["Sc", 0.5446, 0.7027, 0.3896], ["O", 0.7515, 0.0185, 0.7382], ["O", 0.012, 0.1886, 0.6727], ["O", 0.3804, 0.7089, 0.6405], ["O", 0.2072, 0.7384, 0.8308], ["O", 0.8748, 0.083, 0.3025], ["Sc", 0.6859, 0.545, 0.3003], ["O", 0.045, 0.2109, 0.5532], ["Sc", 0.4043, 0.1804, 0.5818], ["O", 0.9159, 0.4415, 0.493], ["Mg", 0.7067, 0.3839, 0.5049], ["Sc", 0.793, 0.6888, 0.5968], ["Sc", 0.552, 0.7658, 0.5882], ["O", 0.7448, 0.7896, 0.8083], ["O", 0.1569, 0.7247, 0.322], ["O", 0.2663, 0.4067, 0.6539], ["Sc", 0.1138, 0.8969, 0.5477], ["O", 0.9903, 0.4015, 0.3628], ["O", 0.1586, 0.7319, 0.5139], ["Mg", 0.2828, 0.852, 0.7606], ["O", 0.1663, 0.6799, 0.7233], ["O", 0.4688, 0.8865, 0.5491], ["O", 0.6482, 0.5219, 0.4838], ["Mg", 0.8145, 0.383, 0.2666], ["O", 0.8956, 0.6174, 0.7935], ["O", 0.2902, 0.9477, 0.4151], ["O", 0.4277, 0.5224, 0.4363], ["Mg", 0.2403, 0.4632, 0.4105], ["O", 0.6048, 0.2131, 0.7301], ["O", 0.3558, 0.6326, 0.3419], ["Sc", 0.8003, 0.728, 0.4701], ["O", 0.929, 0.8966, 0.7203], ["O", 0.6595, 0.49, 0.7219], ["O", 0.175, 0.4603, 0.7641], ["O", 0.0703, 0.5022, 0.6067], ["Mg", 0.1698, 0.2879, 0.7317], ["O", 0.0516, 0.045, 0.3702], ["O", 0.8147, 0.4885, 0.3312], ["O", 0.3413, 0.3162, 0.5466], ["O", 0.2158, 0.6268, 0.4283], ["O", 0.3584, 0.3115, 0.7384], ["Mg", 0.4055, 0.1741, 0.7079], ["Mg", 0.7547, 0.6377, 0.8461], ["Sc", 0.5122, 0.2224, 0.2755], ["O", 0.2431, 0.9869, 0.7249], ["Sc", 0.9829, 0.5781, 0.5553], ["O", 0.2056, 0.0718, 0.6162], ["Sc", 0.3229, 0.8037, 0.38], ["Mg", 0.4697, 0.504, 0.5143], ["O", 0.613, 0.4467, 0.8336], ["O", 0.7157, 0.7909, 0.534], ["Sc", 0.7065, 0.3818, 0.6601], ["O", 0.4979, 0.3123, 0.6442], ["Mg", 0.0271, 0.5251, 0.7705], ["Mg", 0.0429, 0.7541, 0.8425], ["O", 0.6535, 0.4039, 0.2399], ["O", 0.0913, 0.2863, 0.4468], ["O", 0.4792, 0.3457, 0.3296], ["O", 0.906, 0.43, 0.6997], ["O", 0.102, 0.9422, 0.8179], ["O", 0.5618, 0.196, 0.5308], ["O", 0.3158, 0.7279, 0.2338], ["O", 0.4662, 0.0461, 0.6338], ["O", 0.7541, 0.8492, 0.4191], ["Sc", 0.6313, 0.0806, 0.5715], ["O", 0.0248, 0.1664, 0.7881], ["O", 0.9071, 0.7301, 0.8967], ["Sc", 0.9882, 0.212, 0.3737], ["Sc", 0.429, 0.1188, 0.4566], ["Mg", 0.3396, 0.8512, 0.6146], ["O", 0.4378, 0.0528, 0.2188], ["O", 0.4475, 0.9213, 0.3157], ["Sc", 0.1448, 0.515, 0.3136], ["O", 0.9205, 0.7181, 0.5325], ["Mg", 0.4621, 0.7612, 0.2845], ["Mg", 0.7686, 0.3094, 0.3756], ["O", 0.7744, 0.0897, 0.5155], ["Mg", 0.6067, 0.8139, 0.7649], ["Mg", 0.6956, 0.9812, 0.4493], ["O", 0.1406, 0.7956, 0.6146], ["O", 0.5929, 0.6185, 0.6201], ["Mg", 0.4976, 0.4642, 0.7806], ["Mg", 0.2625, 0.5353, 0.6024], ["Sc", 0.4699, 0.4721, 0.6754], ["Sc", 0.9387, 0.9655, 0.7943], ["O", 0.1865, 0.3404, 0.3382], ["Sc", 0.2606, 0.2014, 0.3461], ["O", 0.2917, 0.0774, 0.2945], ["O", 0.4897, 0.6154, 0.7394], ["Mg", 0.0429, 0.6227, 0.6651], ["Sc", 0.8436, 0.888, 0.3409], ["Mg", 0.95, 0.2746, 0.5002], ["O", 0.7773, 0.1279, 0.394], ["O", 0.6179, 0.289, 0.4276], ["O", 0.0255, 0.9815, 0.4917], ["Mg", 0.1678, 0.2295, 0.6127], ["Sc", 0.2898, 0.9024, 0.2718], ["O", 0.9256, 0.9129, 0.6107], ["Sc", 0.0881, 0.9087, 0.668], ["O", 0.7798, 0.4816, 0.5868], ["O", 0.6404, 0.8329, 0.3193], ["O", 0.3298, 0.2249, 0.4266], ["O", 0.4639, 0.8681, 0.7433], ["O", 0.8685, 0.3531, 0.8078], ["O", 0.8622, 0.7494, 0.298], ["O", 0.9045, 0.6856, 0.6634], ["Mg", 0.8725, 0.1999, 0.7763], ["Sc", 0.9509, 0.323, 0.6465], ["Mg", 0.3321, 0.6499, 0.7173], ["Sc", 0.5911, 0.0378, 0.6954], ["O", 0.65, 0.6024, 0.3723], ["H", 0.3028, 0.6988, 0.197], ["H", 0.5074, 0.0353, 0.2028], ["H", 0.0477, 0.4748, 0.2122], ["H", 0.9247, 0.1107, 0.269], ["H", 0.1857, 0.4379, 0.8005], ["H", 0.268, 0.7396, 0.8587], ["H", 0.1665, 0.9822, 0.7867], ["H", 0.9197, 0.8091, 0.9175]]}, "definitions": "The barrier for holes is the channel's valence edge less the insulator's, and that for electrons is the insulator's conduction edge less the channel's. By our own rule, the glass's valence edge passes over one filled level for every 20 anions, which in oxides usually puts it 0.2 to 0.7 eV under the highest, and with nitrogen can put it further. Its conduction edge passes over up to as many empty levels that are spread over fewer than ten atoms.", "run_times": ["r²SCAN and HSE06 on the channel in our DFT code, 2 runs (3 to 12 atoms): 22 to 28 s each on 16 vCPUs (AMD EPYC, Intel Xeon).", "melt, quench and vibrations of the glass with PET-MAD, 6 runs (117 atoms): 1,901 to 2,045 s each on 4 vCPUs (AMD EPYC).", "r²SCAN relaxation of the glass in our DFT code, 6 runs (117 atoms): 92 to 457 s each on 16 vCPUs (AMD EPYC, Intel Xeon).", "levels of the glass in our DFT code, once with HSE06 and twice with dielectric-dependent PBE0, 6 runs (117 atoms): 309 to 605 s each on 16 vCPUs (AMD EPYC, Intel Xeon).", "melt and quench of the film with PET-MAD, 16 runs (138 atoms): 1,009 to 2,768 s each on 4 vCPUs (AMD EPYC, Intel Xeon).", "relaxation of the sheet on the film with PET-MAD and D3, 16 runs (174 atoms): 418 to 771 s each on 4 vCPUs (AMD EPYC).", "r²SCAN+rVV10 relaxation of the stack in our DFT code, 16 runs (174 atoms): 67 to 212 s each on 16 vCPUs (AMD EPYC, Intel Xeon)."]}